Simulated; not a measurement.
{"formula": "ThMgIr2H6", "space_group": "R-3m", "property": "refractive index and optical absorption", "method": {"name": "r²SCAN with spin–orbit coupling, by independent particles, with the shift that would give HSE06's gap without the coupling, and without excitons, local fields or phonons", "program": "dft", "known_error": "In our tests it missed 15 measured gaps of compounds of Tl, Pb or Bi by 0.4 eV on average, mostly too low, and eight refractive indices were 4% too high."}, "notes": ["Each transition is smeared by 0.1 eV, which limits how well an onset is placed.", "The onsets share the error of HSE06's gap. In our tests on nine compounds of Pd, Pt or Ir without moments, none an oxide, fluoride or chloride, HSE06 missed the measured gap by 0.3 eV on average, either way.", "The remaining notes are on the crystal's structure and ground state.", "With spin–orbit coupling a gap in r²SCAN is usually too narrow, so it needn't be nearer the real one than the gap without."], "structure": {"cell": {"a": 4.582, "c": 15.84}, "sites": [["Th", "3a", 0, 0, 0], ["Mg", "3b", 0, 0, 0.5], ["Ir", "6c", 0, 0, 0.2128], ["H", "18h", 0.1612, 0.8388, 0.396]], "relaxed_in": "r²SCAN", "starting_structure": "a calculated one from the Alexandria database"}, "values": {"refractive_index_at_long_wavelengths": 3.55, "electronic_permittivity": 12.6, "refractive_index_at_589_nm": 4.61, "refractive_index_at_589_nm_by_polarisation": {"across c": 4.79, "along c": 4.25}, "birefringence_at_long_wavelengths": 0.093, "birefringence_at_589_nm": 0.54, "abbe_number": null, "onset_of_direct_absorption_at_1_per_μm_eV": 1.65, "onset_above_band_gap_eV": 0.89, "onset_of_direct_absorption_at_10_per_μm_eV": 1.91, "direct_absorption_at_589_nm_per_μm": 17, "efficiency_of_an_ideal_solar_cell_0.5_μm_thick_by_direct_absorption_percent": 10.1}, "ground_state": {"method": "r²SCAN", "program": "dft", "energy_above_hull_meV_per_atom": 0, "magnetic_order": "none"}, "notes_on_the_results": {"notes": ["Every transition is moved up by 0.40 eV, which without the coupling would make the least direct gap 1.94 eV, as in HSE06. The coupling narrows r²SCAN's least direct gap by 0.34 eV, to 1.19 eV, which the shift makes 1.59 eV. It narrows r²SCAN's band gap by 0.26 eV, and the same change turns the 1.01 eV in HSE06 into 0.76 eV.", "Some polarisation reaches 1 per μm at 1.59 eV, and at 1.69 eV all of them do, a spread of 0.10 eV. By axis, it is first reached at 1.69 eV across c and 1.59 eV along c.", "Up to 9 eV, the mean ε₂, smoothed by 0.1 eV, has a peak of 15 at 2.6 eV.", "Light of 589 nm lies above the direct gap, so the index there is the real part of a complex one, which we haven't tested and which can change fast with the wavelength. The mean index doesn't rise from 656 nm to 486, where it is 4.57 and 4.16, so it has no Abbe number.", "Sunlight (AM1.5G) offers 57.4 mA/cm² above the band gap of 0.76 eV, of which a film 500 nm thick on a mirror, with no reflection at its front, absorbs 24.3 by direct transitions. With only the radiative loss of a perfect absorber with that gap, a film's efficiency would be 10.1%. With so indirect a gap a real film also absorbs with a phonon's help, as silicon does, and could be far more efficient.", "Without the coupling, by the same functional and shift, absorption would reach 1 per μm at 1.94 eV, which is 0.93 eV above its band gap of 1.01 eV; at 589 nm the absorption would be 17 per μm and the index 4.87; a film's efficiency would be 10.3%.", "The remaining notes are on the crystal's structure and ground state.", "At its size, the gap in r²SCAN is typically 20 to 40% too narrow, by our tests, and can be under half the real one."]}, "run_times": {"this_property": ["r²SCAN single point (10 atoms, 108 k-points): 11 s on 4 vCPUs (Intel Xeon).", "HSE06 single point with band energies (10 atoms, 196 k-points, bands at 5 k-points): 19 s on 16 vCPUs (Intel Xeon).", "HSE06 single point (10 atoms, 196 k-points): 11 s on 16 vCPUs (AMD EPYC).", "r²SCAN+SOC single point with band energies (10 atoms, 196 k-points, with a search for the band edges over many further k-points): 9 s on 16 vCPUs (Intel Xeon).", "r²SCAN+SOC single point with independent-particle optics (10 atoms, 432 k-points, 27,648-point k-mesh for the optics, 156 bands): 14 min on 16 vCPUs (Intel Xeon).", "r²SCAN single point with independent-particle optics (10 atoms, 432 k-points, 27,648-point k-mesh for the optics, 78 bands): 92 s on 16 vCPUs (Intel Xeon).", "r²SCAN single point with independent-particle optics (10 atoms, 432 k-points, 78 bands, k·p interpolation between the k-points): 45 s on 4 vCPUs (Intel Xeon).", "Together these used 4.3 vCPU-hours."]}}